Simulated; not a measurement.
{"formula": "CeHg3", "space_group": "P6_3/mmc", "property": "electric field gradients and quadrupole couplings", "method": {"name": "r²SCAN", "program": "dft", "known_error": "These runs use the DFT code's usual PAW data, as the ground state did."}, "notes": ["The gradients are for atoms at rest. Vzz is the tensor's principal value of largest size. A coupling is the size of eQVzz/h, for the isotope's tabulated quadrupole moment Q (Stone, IAEA, INDC(NDS)-0833, 2021).", "Spin–orbit coupling is left out, which can move the gradients at and beside Ce and Hg. In our tests it moved some heavy elements' by next to nothing, and Bi's in Bi₂Se₃ by over half.", "We haven't compared a gradient at Hg with measurement, so the known error doesn't cover it.", "The gradients are those of the magnetic state, whose order, uneven filling of the orbitals or slight distortion can give a site a gradient or an asymmetry that the structure's symmetry forbids. Where it makes a site's atoms differ, the largest is given. An NQR line leaves out the hyperfine field of that order, which would split it.", "The remaining notes are on the crystal's structure and ground state.", "r²SCAN leaves the 4f electron of trivalent Ce at the Fermi level, which can make an insulator a metal. A partly filled 4f shell has several states in r²SCAN, and a calculation can end in one that is up to 0.1 eV per atom above the lowest.", "r²SCAN can give a metal moments that are too large, or that the real one lacks, and can choose the wrong order."], "caution": "Some of these results are doubtful; see the notes after them.", "values": {"sites": {"Ce": {"Vzz_1e21_V_per_m2": null}, "Hg": {"Vzz_1e21_V_per_m2": -13.2, "asymmetry": 0.95, "Vzz_axis": "at right angles to c (towards a neighbouring Ce)", "isotope": "201Hg", "quadrupole_coupling_size_MHz": 124, "highest_NQR_line_MHz": 70.6}}}, "structure": {"cell": {"a": 6.834, "c": 5.009}, "sites": [["Ce", "2c", "1/3", "2/3", 0.25], ["Hg", "6h", 0.8388, 0.6776, 0.25]], "relaxed_in": "r²SCAN", "starting_structure": "a calculated one from the Materials Project"}, "ground_state": {"method": "r²SCAN", "program": "dft", "energy_above_hull_meV_per_atom": 0, "magnetic_order": "antiferromagnetic", "kind_of_order_is_decided_in_this_method": false}, "notes_on_the_results": {"notes": ["In 10²¹ V/m², Vzz comes out as +2.37 (asymmetry 0.00) at Ce. That isn't given as a value, since the f shell may be partly filled, and this calculation can't be relied on for which of its orbitals are filled.", "Where the asymmetry is near 1, Vzz's sign and axis say little.", "The remaining notes are on the crystal's structure and ground state.", "Learned potentials relaxed some other structures of this formula and put them higher, and DFT didn't calculate them, so one may still be lower.", "The magnetic order is undecided, since the states that were compared may fill their orbitals differently.", "We don't give the band gap with spin–orbit coupling, which is in doubt."]}, "run_times": {"this_property": ["r²SCAN single point with electric field gradients, 3 runs (16 atoms, 700 k-points, spin-polarised): 1.9 to 5.0 min each on 16 vCPUs (Intel Xeon), summing to 9.6 min.", "r²SCAN search for the lowest filling of the orbitals with electric field gradients (16 atoms, 700 k-points, spin-polarised): 8.4 min on 16 vCPUs (Intel Xeon).", "r²SCAN single point with electric field gradients on a coarser k-mesh as a check, 3 runs (16 atoms, 320 k-points, spin-polarised): 3.1 to 4.8 min each on 4 vCPUs (Intel Xeon), summing to 12 min.", "r²SCAN search for the lowest filling of the orbitals with electric field gradients on a coarser k-mesh as a check (16 atoms, 320 k-points, spin-polarised): 19 min on 4 vCPUs (Intel Xeon).", "Together these used 6.8 vCPU-hours."]}}